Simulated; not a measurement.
{"formula": "AlTaO4", "space_group": "Pbcn", "property": "point defect", "of": {"defect": "interstitial O"}, "method": {"name": "HSE06 supercell at one k-point, with the atoms held where r²SCAN left them after a search in PBEsol, and corrected for its size", "program": "VASP 6.6.1, with our DFT code for the band gap and the permittivities, and pydefect 0.10.1 for the correction", "known_error": "This sort of defect wasn't checked systematically, but donors' levels deeper than 0.1 eV were 0.3 eV from measured ones on average, and anion vacancies' 0.5 eV."}, "notes": ["Charges from +2 to −2 were calculated, in a supercell of 96 atoms whose images lie 9.5 Å apart. There, at one mean-value k-point, away from Γ, VASP relaxed 16 defect structures with PBEsol, and then, with r²SCAN, the best at each charge that the defect held. A relaxation stops, often at its first step in the second functional, once it is predicted to gain under 4 meV more in the first or 8 meV in the second, and that gain is counted. One that runs out of steps may have up to 50 meV left. The size correction (after Kumagai and Oba) uses a static permittivity of 17 to 46 by axis.", "Each charge's spin was chosen in PBEsol, at a k-point that splits degenerate levels, so a higher one may be the true one. Only its likeliest places were calculated, so a lower one may have been missed. Only the nearest neighbours are listed, so longer bonds may be left out.", "The remaining notes are on the crystal's structure and ground state.", "In a wide-gap oxide of Ti, V, Nb, Ta, Mo or W, the gap in r²SCAN is typically 0 to 15% below the measured edge of absorption, by our tests."], "caution": "Some of these results are doubtful; see the notes after them.", "values": {"host_band_gap_eV": 4.96, "stable_charges": [2, 1, 0, -2], "transition_levels": [{"charges": "+2/+1", "above_valence_band_eV": 0.82, "below_conduction_band_eV": 4.14}, {"charges": "+1/0", "above_valence_band_eV": 1.06, "below_conduction_band_eV": 3.9}, {"charges": "0/-2", "above_valence_band_eV": 3.22, "below_conduction_band_eV": 1.74}]}, "structure": {"cell": {"a": 4.473, "b": 11.286, "c": 4.759}, "sites": [["Al", "4c", 0, 0.0651, 0.25], ["Ta", "4c", 0, 0.3319, 0.25], ["O", "8d", 0.2261, 0.1873, 0.081], ["O", "8d", 0.2329, 0.0573, 0.5771]], "relaxed_in": "r²SCAN", "starting_structure": "a measured one from the Crystallography Open Database"}, "ground_state": {"method": "r²SCAN", "program": "our DFT code", "energy_above_hull_meV_per_atom": 0, "magnetic_order": "none"}, "notes_on_the_results": {"notes": ["VASP then ran HSE06 on six of the defect's structures and on the perfect cell, with the atoms held. Those are the states that were stable in r²SCAN or might become so, and the hybrid hasn't tested any other charge. The valence-band top is the perfect cell's highest level, moved by r²SCAN's step from its k-point to the true top, and the gap of 5.0 eV is HSE06's by our DFT code. These values leave out spin–orbit coupling, which narrows the ground state's gap by 0.02 eV.", "As the Fermi level rises through the gap, the defect's charge goes from +2 to +1, then 0, then −2. (+2/+1) lies 0.82 eV above the valence-band top and 4.14 eV below the conduction-band bottom. (+1/0) lies 1.06 eV above the valence-band top and 3.90 eV below the conduction-band bottom. (0/−2) lies 3.22 eV above the valence-band top and 1.74 eV below the conduction-band bottom. It takes more than one electron at once (negative U), and there the charge −1 lies 0.50 eV higher.", "Counting from the valence-band top, the study from r²SCAN's energies, in the same gap, has (+2/+1) at 0.76 eV; (+1/0) at 1.22 eV; (0/−2) at 3.15 eV.", "At a charge of −2, it has 1 Al at 1.88 Å, 3 Ta at 2.14 to 2.55 Å and 2 O at 2.15 to 2.27 Å, and one O atom has moved 1.1 Å away from it. At a charge of 0, it has 1 O at 1.46 Å, and one O atom has moved 0.8 Å away from it. At a charge of +1, with one unpaired electron and 75% of the atoms' spin on two O, it has 1 O at 1.35 Å. At a charge of +2, it has 2 O at 1.45 to 1.53 Å.", "At a charge of +2, HSE06 leaves a force of 1.6 eV/Å, net of any in the perfect cell, on an atom, so that state might gain up to some tenths of an eV by relaxing.", "In the study in r²SCAN, the last hole at a charge of +2 is bound hardly more deeply, if at all, than one that traps itself in the perfect crystal, which gains 0.70 eV with its self-interaction avoided. So it may belong or pass to the host, and that charge may not be stable. In such a compound of Ta, HSE06's gap may be too wide as well as too narrow, and the levels' depths err with it."]}, "run_times": {"this_property": ["Our DFT code, r²SCAN single point (24 atoms, 40 k-points): 12 s on 4 vCPUs (Intel Xeon Platinum 8259CL).", "Our DFT code, HSE06 single point with band energies (24 atoms, 30 k-points, bands at 3 k-points): 61 s on 16 vCPUs (AMD EPYC).", "Our DFT code, r²SCAN single point with band energies (24 atoms, 108 k-points, bands at 4 k-points): 14 s on 4 vCPUs (AMD EPYC).", "Our DFT code, r²SCAN DFPT Γ-point phonons, permittivity and Born charges with their ground state (24 atoms, 40 k-points, further k-points of its own for the field's response): 39 s on 16 vCPUs (AMD EPYC).", "pydefect, finite-size charge corrections, 27 runs: 2 to 11 s each on 4 vCPUs, summing to 94 s.", "Its runs, timed or not, include those on the perfect crystal, and the semilocal search for the defect's structures."]}}